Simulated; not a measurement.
{"formula": "GeSe", "space_group": "Pnma", "property": "a dopant's or impurity's charge states, levels and formation energy", "of": {"defect": "Si on Ge's site"}, "series": ["Guests on Ge's site in GeSe (Pnma)", "Si on Ge's site in different crystals"], "results": {"r²SCAN+rVV10": {"method": {"name": "r²SCAN+rVV10 supercell at one k-point, searched from several starting structures in PBEsol, corrected for its size, and set against HSE06's band edges, with the energies of the states that are stable or nearly so from a larger supercell of 96 atoms at four k-points", "program": "VASP 6.6.1 for the supercells and the alignment of the band edges, and our DFT code for the host's permittivities, gap in HSE06 and competing phases, with our own scripts for the search, the relaxations and the size correction", "known_error": "As it's run here, against 16 measured levels of s and p elements on a site (12 in Si or Ge), this method was 0.09 eV off on average, or 7% of the gap (34% at worst), where guessing mid-gap is 31% off. That passed our mark. It gave no value for 2 more. The tests of the method as it's run here weren't blind: the calculation, and our rules for which values count, were refined after results on those cases had been seen, though nothing was fitted to them. Formation energies were checked only for 8 interstitial 3d metals in Si, and were 0.43 eV (16%) from measured ones on average, and mostly too low.", "formation_energies": "They are VASP's, all shifted by under 0.01 eV, which is our DFT code's difference from it on single points at a charge of 0, each with its own elements. That is because VASP's PAW files here are lighter."}, "values": {"host_band_gap_in_HSE06_eV": 1.36, "stable_charges": [0], "transition_levels": [], "formation_energy_with_fermi_level_at_valence_band_top_eV": {"0": 1.08}, "formation_energy_with_fermi_level_in_mid_gap_eV": 1.08, "growth_for_these_energies": {"favours_the_defect": "most", "chemical_potentials_from_elements_at_0_K_eV": {"Si": -0.61, "Ge": 0.0}, "in_equilibrium_with": ["the phases into which the crystal would decompose, in its place", "solid GeSe₂ from the Materials Project", "solid SiSe₂ (structure by analogy)"]}}, "bader_charges": {"method": "Bader's partition of r²SCAN+rVV10's density in our DFT code, on VASP's structures and spins, in units of e. They are usually much smaller than formal charges.", "by_the_cell's_charge": {"0": {"guest": 1.01, "atom_that_it_replaces": 0.69, "nearest_neighbours": [{"element": "Se", "count": 3, "mean_charge": -0.8, "in_the_perfect_crystal": -0.69}]}}}, "second_code": {"method": "Our DFT code repeated the stable states in r²SCAN+rVV10 as single points on VASP's structures and spins, with its own PAW files and its own energies of the elements. It then searched each for a lower electronic state, with the spin free and the atoms held. The structures, the band edges, any change in a larger supercell and any hydrogen-like estimate are taken from the first calculation, so those aren't checked.", "formation_energy_from_the_elements_in_mid_gap": {"VASP_eV": 0.48, "dft_eV": 0.47, "difference_as_percent": -0.4}, "search_by_charge": {"0": "It found no state more than 0.05 eV lower."}}}, "HSE06": {"method": {"name": "HSE06 supercell at one k-point, with the atoms relaxed from where r²SCAN+rVV10 left them after a search in PBEsol, and corrected for its size, with r²SCAN+rVV10's changes of energy in a larger supercell of 96 atoms at four k-points", "program": "Our DFT code, after the semilocal runs in VASP 6.6.1, with our own scripts for the search, the relaxations and the size correction", "known_error": "As it's run here, against 18 measured levels of s and p elements on a site (13 in Si or Ge), this method was 0.08 eV off on average, or 9% of the gap (36% at worst), and mostly too high, where guessing mid-gap is 32% off. That passed our mark. The tests of the method as it's run here weren't blind: the calculation, and our rules for which values count, were refined after results on those cases had been seen, though nothing was fitted to them."}, "values": {"host_band_gap_eV": 1.37, "stable_charges": [0], "transition_levels": []}}, "DD-RSH-CAM": {"method": {"name": "DD-RSH-CAM supercell at one k-point, with the atoms relaxed from where r²SCAN+rVV10 left them after a search in PBEsol, and corrected for its size, with r²SCAN+rVV10's changes of energy in a larger supercell of 96 atoms at four k-points", "program": "Our DFT code, after the semilocal runs in VASP 6.6.1, with our own scripts for the search, the relaxations and the size correction", "known_error": "As it's run here, against 16 measured levels of s and p elements on a site (13 in Si or Ge), this method was 0.10 eV off on average, or 10% of the gap (42% at worst), and mostly too high, where guessing mid-gap is 31% off. That passed our mark. It gave no value for 2 more. The tests of the method as it's run here weren't blind: the calculation, and our rules for which values count, were refined after results on those cases had been seen, though nothing was fitted to them."}, "values": {"host_band_gap_eV": 1.31, "stable_charges": [0], "transition_levels": []}}}, "formation_energy_from_the_elements_in_mid_gap": {"about": "The guest comes from its element at 0 K, and any atom that it replaces returns to its own, so no compound limits their chemical potentials. The Fermi level is in the middle of HSE06's gap, and each method has its own lowest charge there. The elements have r²SCAN's structures and magnetic orders in each method, but for weak moments and moves worth under 0.05 eV, and any change that r²SCAN found in a larger supercell is added in each. Unless it's noted otherwise, the r²SCAN and rev-vdW-DF2 values are VASP's, shifted by our DFT code's difference from it on single points in r²SCAN. The HSE06 value comes from the same code and supercells as its levels, with no dispersion forces. The rev-vdW-DF2 value comes from single points in VASP on r²SCAN's structures and spins, at each charge within 0.5 eV of the lowest in r²SCAN. HSE06's and rev-vdW-DF2's formation energies haven't been checked against measurements.", "r²SCAN+rVV10": {"program": "VASP, shifted towards our DFT code", "charge": 0, "energy_eV": 0.47}, "HSE06": {"program": "our DFT code", "charge": 0, "energy_eV": 0.45, "by_charge_with_fermi_level_at_valence_band_top_eV": {"0": 0.45}}, "rev-vdW-DF2": {"program": "VASP, shifted towards our DFT code", "charge": 0, "energy_eV": 0.5}, "agreement": {"on_the_sign": "they agree", "spread_eV": 0.05, "spread_as_percent_of_the_mean_size": 11}}, "explaining_quantities": {"about": "These are for the first supercell, and the charges that came out stable, except those whose energy is only an estimate. Each functional relaxes from the last one's structure, and stops once it's predicted to gain under 8 meV more (16 in r²SCAN, after its first step), so distances may be a few hundredths of an Å off its own minimum, or still the last one's. One k-point can split bonds that should be equal, by as much as 6% for a soft centre in a narrow gap, and so a splitting of that size doesn't show a real distortion. A guest's move off its site may be false too. Orbitals are Kohn–Sham ones at the supercell's one k-point, which misses the band edges, and count from that functional's own valence-band top with no correction for the cell's charge, so they aren't transition levels. The nearest atoms needn't all be bonded.", "host_band_edges_on_r²SCAN+rVV10's_structure_with_the_mean_potentials_aligned": {"r²SCAN+rVV10": {"valence_band_top_eV": 0.0, "conduction_band_bottom_eV": 1.02}, "HSE06": {"valence_band_top_eV": -0.15, "conduction_band_bottom_eV": 1.21}}, "host_static_permittivity_in_r²SCAN_principal_values": [16.9, 17.6, 22.3], "r²SCAN+rVV10": {"moments_and_shares": "within VASP's atomic spheres", "nearest_atoms_of_the_replaced_atom_Å": {"Se": [2.54, 2.55, 2.56]}, "by_charge": {"0": {"no_atom_moved_in_this_functional": true, "nearest_atoms_Å": {"Se": [2.44, 2.45]}, "guest_off_its_site_Å": 0.09, "largest_move_of_a_host_atom_Å": 0.08, "the_cell's_moment_μB": 0, "highest_filled_orbital": {"eV": -0.15, "percent_on_the_guest": 5}, "lowest_empty_orbital": {"eV": 1.38, "percent_on_the_guest": 1}}}}, "HSE06": {"moments_and_shares": "Hirshfeld's and Voronoi's, in our DFT code", "nearest_atoms_of_the_replaced_atom_Å": {"Se": [2.53, 2.55, 2.56]}, "by_charge": {"0": {"nearest_atoms_Å": {"Se": [2.45, 2.45]}, "guest_off_its_site_Å": 0.08, "largest_move_of_a_host_atom_Å": 0.08, "the_cell's_moment_μB": 0, "highest_filled_orbital": {"eV": -0.16, "percent_on_the_guest": 5}, "lowest_empty_orbital": {"eV": 1.73, "percent_on_the_guest": 1}}}}, "DD-RSH-CAM": {"moments_and_shares": "Hirshfeld's and Voronoi's, in our DFT code", "nearest_atoms_of_the_replaced_atom_Å": {"Se": [2.54, 2.56, 2.56]}, "by_charge": {"0": {"nearest_atoms_Å": {"Se": [2.45, 2.45]}, "guest_off_its_site_Å": 0.08, "largest_move_of_a_host_atom_Å": 0.09, "the_cell's_moment_μB": 0, "highest_filled_orbital": {"eV": -0.14, "percent_on_the_guest": 4}, "lowest_empty_orbital": {"eV": 1.67, "percent_on_the_guest": 1}}}}}, "structure": {"host": {"relaxed_in": "r²SCAN+rVV10", "relaxed_by": "our DFT code", "cell": {"a": 10.967, "b": 3.797, "c": 4.549}, "sites": [["Ge", "4c", 0.1245, 0.25, 0.1161], ["Se", "4c", 0.3517, 0.25, 0.9891]], "starting_structure": "a measured one from the Crystallography Open Database"}, "defect_in_r²SCAN+rVV10": {"supercell_vectors_Å": [[0.0, -3.797, -9.098], [0.0, -11.391, 0.0], [-10.967, 0.0, -4.549]], "the_16_nearest_atoms_from_the_guest_by_charge_Å": {"0": [["Se", 2.34, 0.02, -0.6], ["Se", 0.27, 1.84, 1.58], ["Se", 0.28, -1.84, 1.59], ["Ge", -2.69, 1.85, -1.04], ["Ge", -2.71, -1.92, -1.04], ["Se", 0.24, -1.9, -2.9], ["Se", 0.23, 1.91, -2.92], ["Se", -3.07, -0.04, 1.81], ["Ge", -0.09, 3.79, -0.06], ["Ge", -0.09, -3.79, -0.05], ["Ge", 2.71, -1.87, -2.29], ["Ge", 2.76, -1.86, 2.26], ["Ge", 2.7, 1.93, -2.29], ["Ge", 2.75, 1.93, 2.26], ["Se", -3.06, -0.04, -2.72], ["Se", 2.39, -3.77, -0.61]]}}}, "notes": {"on all the methods": ["Charges from +2 to −2 were calculated, in a supercell of 48 atoms whose images lie 9.9 Å apart. There, at one mean-value k-point, away from Γ, VASP relaxed 31 defect structures with PBEsol, and then, with r²SCAN+rVV10, the best at each charge that the defect held. A relaxation stops, often at its first step in the second functional, once it is predicted to gain under 4 meV more in the first or 8 meV in the second (16 after its first step), and that gain is counted. One that runs out of steps may have up to 50 meV left. The size correction (after Kumagai and Oba) uses a static permittivity of 17 to 22 by axis. Of the structures in PBEsol, 12 began from random distortions, at a charge of 0. Where PBEsol left other forms near the best there, the lowest few were relaxed in r²SCAN+rVV10 too. That stage found no clearly lower state that is counted.", "An electron that might trap itself beside it wasn't sought.", "Only the nearest neighbours are listed, so longer bonds may be left out.", "Every value leaves out spin–orbit coupling, which in r²SCAN+rVV10 narrows the host's gap by 0.02 eV (2%).", "The host was relaxed with its symmetry kept. On a coarser k-mesh that both codes took, VASP's gap with the supercell's PAW files differs from our DFT code's in HSE06 by −0.004 eV (−0.3%), and in DD-RSH-CAM by +0.037 eV (+2.8%).", "DD-RSH-CAM's share of exact exchange comes from the electronic permittivity in r²SCAN, and wasn't made self-consistent. Fitted to the screening in the random-phase approximation on r²SCAN's bands, its inverse range is 1.23 Å⁻¹.", "The search can still miss a lower structure. In 91 settled defects of a random sample, twelve further random starting structures at each charge that they held lowered the least energy at some Fermi level by over 0.1 eV in 11, in r²SCAN's first supercell. The median of those falls was 0.4 eV (17% of the gap), and the largest 1.9 eV. Counting unstable charges too, 27 of 424 states fell by over 0.1 eV. This record's values include no such further random structures.", "To scale any error here, 0.1 eV is 7.4% of this crystal's gap in HSE06. The tests and other runs of ours that the methods' notes cite mostly used earlier builds of the programs."], "on r²SCAN+rVV10": ["Aligned by the mean electrostatic potential, HSE06's valence-band top lies 0.15 eV below r²SCAN+rVV10's, and its conduction-band bottom 0.19 eV above r²SCAN+rVV10's, whose gap is 1.02 eV with the supercell's settings. Unless it is said below, a deep level stays put while those edges move, so its depth changes by that edge's shift.", "With r²SCAN+rVV10, VASP also relaxed the states that are stable or nearly so in a larger supercell, of 96 atoms whose images lie 14.2 Å apart, and corrected them likewise. That changed their energies by +0.04 eV at 0. In that cell they and the perfect crystal were last relaxed with four k-points in place of one, which by itself changed their energies by up to 0.01 eV. The results include those changes, while the structures are the first cell's. Any other charge takes the change of the nearest one that was repeated. Counting from the valence-band top, the first cell alone gave no level in the gap.", "The defect is neutral at every Fermi level, with no level in the gap.", "These energies put the crystal 12 meV per atom above its competing phases of other formulas, which is within the functional's error, so it is taken as level with them, which narrows the chemical potentials' range or fixes them.", "The chemical potentials rest on energies at 0 K in r²SCAN+rVV10, by our DFT code, of the elements, the host and any competing phases, each relaxed within its symmetry and searched for lower magnetic states in small cells. Those phases were picked from lists of known and predicted crystals by earlier calculations and learned potentials' estimates, so one may have been missed. Unmeasured cells that seem to be only the host with a little of the guest weren't counted."], "on HSE06": ["Our DFT code then relaxed the perfect cell and one of the defect's structures in HSE06, on the same lattice but without dispersion forces. The perfect cell's atoms moved by up to 0.01 Å, which gained 0.01 eV, and the defect's structures were given the same moves beforehand. The valence-band top and the gap of 1.37 eV are HSE06's by our DFT code for the crystal's own cell, whose atoms were relaxed likewise, but on a k-mesh and with its symmetry kept. That widened the gap by 0.01 eV.", "At each structure's end our DFT code searched for a lower electronic state, with the net spin free. The atoms were held in that search, so it can miss a state that is lower only once they have moved. For the states that count it found none more than 0.03 eV lower.", "With r²SCAN+rVV10, VASP also relaxed the states that are stable or nearly so in a larger supercell, of 96 atoms whose images lie 14.2 Å apart, and corrected them likewise. That changed their energies by +0.04 eV at 0. In that cell they and the perfect crystal were last relaxed with four k-points in place of one, which by itself changed their energies by up to 0.01 eV. HSE06 wasn't run in that cell, and its energies at those charges are given the same changes. Any other charge takes the change of the nearest one that was repeated.", "The defect is neutral at every Fermi level, with no level found in the gap. No positive state was found to be stable in the gap. No negative state was found to be stable in the gap.", "Counting from the valence-band top, the study from r²SCAN+rVV10's energies, in HSE06's gap of 1.36 eV on r²SCAN's structure, has no level in the gap.", "The defect's own relaxation in HSE06 gained 0.01 eV at 0."], "on DD-RSH-CAM": ["Our DFT code then relaxed the perfect cell and one of the defect's structures in DD-RSH-CAM, on the same lattice but without dispersion forces. The perfect cell's atoms moved by up to 0.01 Å, which gained 0.00 eV, and the defect's structures were given the same moves beforehand. The valence-band top and the gap of 1.31 eV are DD-RSH-CAM's by our DFT code for the crystal's own cell, whose atoms were relaxed likewise, but on a k-mesh and with its symmetry kept. That hardly changed the gap. DD-RSH-CAM's share of exact exchange falls from 100% at short range to 8% at long range, which is the inverse of the crystal's electronic permittivity, and is half way between at 0.4 Å.", "At each structure's end our DFT code searched for a lower electronic state, with the net spin free. The atoms were held in that search, so it can miss a state that is lower only once they have moved. For the states that count it found none more than 0.03 eV lower.", "With r²SCAN+rVV10, VASP also relaxed the states that are stable or nearly so in a larger supercell, of 96 atoms whose images lie 14.2 Å apart, and corrected them likewise. That changed their energies by +0.04 eV at 0. In that cell they and the perfect crystal were last relaxed with four k-points in place of one, which by itself changed their energies by up to 0.01 eV. DD-RSH-CAM wasn't run in that cell, and its energies at those charges are given the same changes. Any other charge takes the change of the nearest one that was repeated.", "The defect is neutral at every Fermi level, with no level found in the gap. No positive state was found to be stable in the gap. No negative state was found to be stable in the gap.", "Counting from the valence-band top, the study from r²SCAN+rVV10's energies, in HSE06's gap of 1.4 eV, has no level in the gap.", "The defect's own relaxation in DD-RSH-CAM gained 0.00 eV at 0."]}, "run_times": ["HSE06 single point, with a search for lower states, in our DFT code (48 atoms): 141 s on 8 vCPUs (AMD EPYC).", "HSE06 relaxation, with a search for lower states, in our DFT code, 2 runs (48 atoms): 84 to 520 s each on 8 vCPUs (AMD EPYC, Intel Xeon).", "HSE06 band edges of the host in our DFT code (8 atoms): 8 s on 16 vCPUs (AMD EPYC).", "HSE06 relaxation of the host's own cell in our DFT code (8 atoms): 38 s on 8 vCPUs (Intel Xeon).", "HSE06 band edges of the host in our DFT code (8 atoms): 20 s on 8 vCPUs (AMD EPYC).", "DD-RSH-CAM single point, with a search for lower states, in our DFT code (48 atoms): 209 s on 8 vCPUs (AMD EPYC).", "DD-RSH-CAM relaxation, with a search for lower states, in our DFT code, 2 runs (48 atoms): 121 to 672 s each on 8 vCPUs (AMD EPYC, Intel Xeon).", "DD-RSH-CAM band edges of the host in our DFT code (8 atoms): 10 s on 16 vCPUs (AMD EPYC).", "DD-RSH-CAM relaxation of the host's own cell in our DFT code (8 atoms): 96 s on 8 vCPUs (Intel Xeon).", "DD-RSH-CAM band edges of the host in our DFT code (8 atoms): 53 s on 8 vCPUs (Intel Xeon).", "HSE06 single point of a reference in our DFT code, 2 runs (2 atoms): 7 to 16 s each on 8 vCPUs (AMD EPYC).", "r²SCAN+rVV10 single point, with a search for lower states, in our DFT code, 2 runs (48 atoms): 36 to 53 s each on 8 vCPUs (AMD EPYC, Intel Xeon).", "r²SCAN+rVV10 single point of a reference in our DFT code, 2 runs (2 atoms): 3 s each on 8 vCPUs (AMD EPYC)."]}